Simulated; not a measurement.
{"formula": "Y(OH)2F", "space_group": "P2_1/m", "property": "relaxed structure and formation energy", "method": {"name": "r²SCAN", "program": "dft", "known_error": "On oxides and halides in our tests, it missed measured formation enthalpies by 0.07 eV per atom and volumes by 1% on average. Its competing phases and elements may have used any of our builds. Put on one zero, their energies agreed within 0.13 meV per atom in nine of ten, but about one magnetic run in fifty ended in another state."}, "notes": ["A learned potential took the relaxation's first steps, and DFT finished it. No distortion of lower symmetry was looked for, except any that an order of spins or orbitals brings, so the crystal may be unstable against one.", "The hull is built from a list of measured and predicted phases of these elements, in the same method. Most of those were relaxed by a learned potential and then loosely by DFT, which in a few left the potential's cell as it was.", "In our tests the cohesive energies of 22 transition metals missed by 0.4 eV per atom on average, and a compound carries its elements' errors in proportion.", "The formation energy leaves out zero-point energy, which matters with so much hydrogen.", "A label such as O1 counts that element's sites, in the structure's order.", "Our list of phases has no other structure of this formula, so none was compared.", "The gap in r²SCAN is typically 20 to 30% too narrow, by our tests."], "values": {"formation_energy_eV_per_atom": -2.65, "energy_above_hull_meV_per_atom": 0, "cohesive_energy_eV_per_atom": 5.21, "band_gap_eV": 5.3, "gap_is_direct": true, "least_direct_gap_eV": 5.3, "density_g_per_cm3": 4.1, "volume_Å3_per_atom": 9.57, "magnetic_order": "none", "dimensions_of_bonding": 3, "is_polar": false, "nearest_neighbours_Å": {"O–H": 0.96, "H–F": 2.35, "Y–O": 2.36}, "neighbours": {"Y": "6 O at 2.36 to 2.41 Å and 3 F (1 at 2.37 and 2 at 2.39 Å) [YO₆F₃ tricapped trigonal prism]", "O1": "1 H at 0.96 Å and 3 Y (1 at 2.39 and 2 at 2.41 Å)", "O2": "1 H at 0.96 Å and 3 Y (2 at 2.36 and 1 at 2.38 Å)", "H1": "1 O at 0.96 Å, facing 1 O at 2.76 Å (O–H···O 170°, beyond van der Waals contact)", "H2": "1 O at 0.96 Å, facing 1 F at 2.92 Å (O–H···F 166°, beyond van der Waals contact)", "F": "2 H at 2.35 Å (bonded to other atoms) and 3 Y (1 at 2.37 and 2 at 2.39 Å)"}, "shortest_distances_of_other_pairs_Å": {"Y–Y": 3.55}, "lowest_mixture_of_other_formulas": [{"formula": "Y(OH)3", "space_group": "P6_3/m", "share_of_atoms": 0.467, "formation_energy_eV_per_atom": -2.104, "structure_is_from": "the Materials Project"}, {"formula": "Y3O2F5", "space_group": "Pnma", "share_of_atoms": 0.333, "formation_energy_eV_per_atom": -4.333, "structure_is_by_analogy": true}, {"formula": "H2O", "space_group": "Cmc2_1", "share_of_atoms": 0.2, "formation_energy_eV_per_atom": -1.045, "structure_is_from": "the Materials Project"}], "energy_above_that_mixture_meV_per_atom": -14}, "structure": {"cell": {"a": 6.06, "b": 3.553, "c": 6.083, "beta": 118.7}, "sites": [["Y", "2e", 0.1734, 0.25, 0.3321], ["O", "2e", 0.1064, 0.25, 0.9115], ["O", "2e", 0.5798, 0.25, 0.6887], ["H", "2e", 0.2445, 0.25, 0.8757], ["H", "2e", 0.6082, 0.25, 0.8582], ["F", "2e", 0.8215, 0.25, 0.4024]], "relaxed_in": "r²SCAN", "before_relaxation": {"source": "a calculated one, made by putting other elements into a structure from the Materials Project or the Crystallography Open Database and relaxing it with the learned potential PET-OMat", "space_group": "P2_1/m", "cell": {"a": 6.194, "b": 3.538, "c": 6.213, "beta": 119.43}, "sites": [["Y", "2e", 0.174, 0.25, 0.3324], ["O", "2e", 0.1042, 0.25, 0.9121], ["O", "2e", 0.5814, 0.25, 0.6861], ["H", "2e", 0.2397, 0.25, 0.8752], ["H", "2e", 0.611, 0.25, 0.8547], ["F", "2e", 0.8212, 0.25, 0.4011]]}}, "notes_on_the_results": {"notes": ["Through its 6 O and 3 F, Y shares faces with 2 Y, and edges with 6 Y.", "The formation energy is relative to hcp Y (ferromagnetic in r²SCAN, unlike the real metal; the moments lower that metal by about 40 meV per Y atom), O₂ molecules, H₂ molecules and F₂ molecules.", "The relaxed crystal is itself among the listed phases, one from OQMD.", "No moments survive from a start with parallel spins.", "The band gap is direct, at Γ."]}, "run_times": {"relaxation_and_ground_state": ["The learned potential PET-MAD, first guess at the structure, which DFT may not use (12 atoms): 14 s on 4 vCPUs (AMD EPYC).", "r²SCAN single point, 2 runs (12 atoms): 7 s (96 k-points, spin-polarised) and 8 s (324 k-points) on 4 vCPUs (AMD EPYC).", "r²SCAN relaxation (12 atoms, 96 k-points, 6 steps): 10 s on 4 vCPUs (AMD EPYC).", "r²SCAN single point with band energies (12 atoms, 96 k-points, bands at 160 k-points): 4 s on 16 vCPUs (Intel Xeon).", "r²SCAN single point with band energies (12 atoms, 96 k-points, bands at 5 k-points): 5 s on 4 vCPUs (AMD EPYC).", "Together these used 4.0 vCPU-minutes."]}}